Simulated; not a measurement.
{"formula": "Fe3B", "space_group": "Cmcm", "property": "magnetocrystalline anisotropy and orbital moments", "method": {"name": "r²SCAN with spin–orbit coupling, in the projected form, by second variation, summed by tetrahedra, without the spins' canting", "program": "dft", "known_error": "On 20 ferromagnetic metals in our tests, given their measured structures and orders, it had the measured easy direction for 16 and the anisotropy constant within a factor of two for 10, but another order can reverse its sign. r²SCAN has no unique form for spins that can tilt. On 60 random magnets with small cells, in the DFT code but with smearing, older PAW data and coarser k-meshes, the spin–orbit part in its multicollinear form, which we trust less, differed from the projected form's by a median of 21%, and had the other sign for 6."}, "notes": ["The anisotropy field is 2K/M, the magnetic hardness is √(K/μ₀M²), and the bound on the energy product is for a coercivity as large as that field.", "The anisotropy is for 0 K, and includes the dipolar energy. We haven't tested the orbital moments against measurements.", "An element's sites are numbered as they come in the structure.", "The remaining notes are on the crystal's structure and ground state.", "r²SCAN puts the magnetic metals Cr, Fe and Co too low in energy beside many of their compounds, so one that has been made can seem unstable, most of all where that element is among its competing phases.", "r²SCAN can give a metal moments that are too large, or that the real one lacks, and can choose the wrong order."], "structure": {"cell": {"a": 2.93, "b": 8.169, "c": 6.637}, "sites": [["Fe", "4c", 0, 0.0528, 0.25], ["Fe", "8f", 0, 0.3553, 0.0571], ["B", "4c", 0, 0.7584, 0.25]], "relaxed_in": "r²SCAN", "starting_structure": "a calculated one from the Alexandria database"}, "values": {"anisotropy_constant_MJ_per_m3": 0.25, "anisotropy_energy_meV_per_magnetic_atom": 0.021, "easy_axis": "a", "hard_axis": "b", "direction_is_clear_of_the_k_point_error": true, "anisotropy_field_T": 0.3, "magnetic_hardness_parameter": 0.26, "bound_on_the_energy_product_kJ_per_m3": 436, "spin_magnetisation_T": 2.13, "orbital_moments_μB": {"spins along a": {"Fe1": 0.061, "Fe2": 0.056, "B": -0.002}, "spins along c": {"Fe1": 0.054, "Fe2": 0.055, "B": -0.002}}}, "measured": ["Measured on Fe3B (tetragonal, I-4): magnetic anisotropy constant -0.32 MJ/m³ (298 K).", "Measured on Fe3B (phase not stated): magnetic anisotropy constant -0.3 MJ/m³ (298 K).", "Measured on Fe3B (phase not stated): saturation magnetisation 1.558 T (293 K).", "Measured on Fe3B (tetragonal, I-4): saturation magnetisation 1.61 T (298 K)."], "ground_state": {"method": "r²SCAN", "program": "dft", "energy_above_hull_meV_per_atom": 15, "magnetic_order": "ferromagnetic"}, "notes_on_the_results": {"notes": ["Spin–orbit coupling is added to the collinear state by second variation. In r²SCAN the spin moments within atomic spheres are Fe1 2.74, Fe2 2.42, B −0.21 μB.", "The easiest direction is a. Spins along c cost 0.0209 meV per magnetic atom more, and along b, the hardest, 0.1068. The barrier between the first two is K = 0.253 MJ/m³, to within about 0.023 from the k-points and how they are summed.", "In meV per magnetic atom, the energy along c less that along a is made of +0.0227 from spin–orbit coupling in second variation with smearing, −0.0017 from removing the smearing and −0.0001 from the dipolar fields between the atoms (without a sample's shape). Half the change in each element's spin–orbit energy is Fe +0.0238, B +0.0001. That splits what two elements cause together equally between them, and would add up to the first part if second order were exact.", "Orbital moments are means over a site's atoms, projected on orthogonalised (Löwdin) atomic orbitals, in second variation, and positive where parallel to the atom's spin.", "The dipolar part is summed over the spin density of the run without spin–orbit coupling. It leaves out each atom's field on itself, taking an atom to be all the points that lie nearest to it. With touching spheres as the atoms, it would be −0.0003 meV per magnetic atom, in place of −0.0001.", "In its projected form, r²SCAN sees the spin density only along the direction that is being tested, so a tilt of the spins away from that direction has no exchange field. Symmetry lets the spins cant when they lie along some of these directions. The projected form leaves out the energy of that canting, which can exceed the whole anisotropy, and reverse its sign.", "The finest k-mesh has 5,184 points. The directions' energies are summed on it by tetrahedra, which have no smearing but converge more slowly with the k-mesh. The density, the spin and orbital moments and the elements' shares have a Gaussian smearing of 0.1 eV. The PAW data and the cutoff, of 561 eV, are the defaults of the DFT code."]}, "run_times": {"this_property": ["r²SCAN single point (8 atoms, 648 k-points, spin-polarised): 54 s on 4 vCPUs (Intel Xeon).", "NumPy and SciPy, dipolar sum over the spin density: 7 s on 4 vCPUs (Intel Xeon).", "r²SCAN single point with force-theorem magnetic anisotropy, continued from the converged state (8 atoms, 648 k-points, 5,184-point k-mesh for the non-self-consistent bands, spin-polarised): 9.5 min on 4 vCPUs (Intel Xeon).", "Together these used 42 vCPU-minutes."]}}